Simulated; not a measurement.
{"material": "amorphous Sb₁₅Si₁₄Se₇₁", "nominal_atomic_percent": {"Sb": 15.0, "Se": 71.0, "Si": 14.0}, "how_its_cells_were_made": "A learned potential (a NEP) cooled 6 melts of about 100 atoms (starting temperature 1200 K) at 0.7 K/ps, under 0.3 GPa, and another, PET-MAD, annealed them. VASP, in r²SCAN+rVV10 without spin, then relaxed each glass's atoms and volume at 0 K. The melts were cooled under a load, which was chosen to bring six trial glasses near their measured densities. So fast a quench leaves more disorder than a real glass has, and the composition may really crystallise or unmix.", "cell": "Number 1 of 6. One cell's values scatter about the glass's.", "atoms_in_the_cell": {"Sb": 14, "Se": 69, "Si": 14}, "structure": {"method": "A learned potential's quench, last relaxed in r²SCAN+rVV10 by our DFT code.", "cubic_cell_side_angstrom": 14.382, "positions_angstrom": {"Sb": [[3.34, 4.24, 8.29], [7.38, 0.35, 12.56], [3.0, 10.83, 1.7], [8.46, 3.13, 5.65], [2.85, 2.57, 0.29], [8.58, 7.55, 1.49], [12.48, 13.02, 10.42], [1.83, 13.27, 5.38], [3.07, 7.32, 6.54], [6.13, 4.9, 2.52], [5.99, 12.98, 9.33], [8.05, 10.6, 7.17], [9.85, 10.87, 11.03], [10.58, 1.88, 8.36]], "Se": [[7.31, 8.82, 3.41], [3.46, 1.93, 9.44], [1.26, 13.75, 13.46], [9.33, 3.17, 13.79], [5.39, 8.43, 6.44], [9.26, 4.1, 7.92], [3.74, 9.69, 3.85], [13.09, 2.57, 7.31], [14.2, 5.9, 8.05], [10.98, 11.82, 1.09], [6.54, 1.54, 6.43], [8.24, 13.05, 8.0], [5.79, 11.94, 1.93], [4.83, 1.12, 2.86], [4.56, 0.41, 12.4], [14.02, 11.16, 9.34], [5.54, 7.57, 11.66], [1.19, 3.04, 12.69], [2.79, 11.83, 10.88], [11.59, 4.65, 5.04], [1.09, 8.65, 11.57], [11.94, 13.45, 7.82], [5.09, 3.99, 12.44], [9.06, 6.25, 11.18], [11.99, 6.63, 8.42], [0.49, 11.0, 5.6], [9.55, 9.42, 8.92], [7.15, 1.69, 10.33], [14.38, 3.75, 8.97], [8.35, 13.64, 2.83], [1.49, 8.92, 0.79], [8.67, 5.17, 2.62], [4.73, 2.88, 5.62], [5.76, 5.07, 8.9], [1.06, 1.93, 2.15], [9.99, 10.87, 5.29], [4.45, 12.27, 6.54], [13.17, 7.73, 5.11], [10.14, 0.68, 2.29], [3.78, 11.0, 12.86], [2.84, 4.95, 1.4], [5.73, 10.37, 9.35], [1.4, 14.12, 7.81], [9.26, 7.29, 6.02], [2.4, 7.75, 4.05], [2.29, 9.42, 7.85], [8.52, 12.1, 1.09], [14.08, 12.01, 13.05], [11.56, 13.2, 2.84], [10.11, 1.12, 5.93], [10.77, 8.3, 2.62], [13.94, 0.82, 10.54], [7.12, 12.31, 11.67], [13.85, 0.26, 4.81], [2.52, 5.72, 10.32], [11.73, 3.64, 11.31], [8.68, 9.48, 12.99], [4.96, 13.94, 1.07], [12.54, 1.24, 14.16], [4.21, 7.44, 13.61], [11.12, 6.46, 13.96], [0.98, 12.48, 2.24], [13.97, 11.06, 3.4], [10.08, 0.16, 11.64], [11.83, 9.06, 11.43], [1.05, 4.64, 4.82], [13.57, 5.35, 1.95], [6.8, 2.39, 2.49], [5.6, 5.0, 5.16]], "Si": [[9.39, 8.91, 4.35], [0.77, 10.89, 11.24], [1.06, 4.15, 2.56], [14.35, 1.14, 12.76], [13.73, 0.27, 7.04], [10.94, 1.95, 12.67], [4.39, 10.24, 7.49], [2.61, 9.02, 13.2], [4.72, 5.61, 10.85], [13.45, 5.64, 4.2], [10.24, 4.87, 12.55], [10.19, 7.88, 12.39], [11.44, 6.62, 6.18], [5.02, 2.13, 11.05]]}}, "density": {"method": "The volume that VASP's r²SCAN+rVV10 gave after the learned potential's quench.", "known_error": "It was about 4% under the measured density in 32 chalcogenide glasses and films.", "g_per_cm3": 4.21}, "thermal_conductivity": {"method": "Calculated by the harmonic theory of Allen and Feldman, in r²SCAN+rVV10 without spin, by our plane-wave PAW DFT code. That relaxed the cell's atoms again at its volume, to 0.003 eV/Å, and found its force constants by perturbation theory, at 300 eV and Γ. They were interpolated to 4×4×4 wavevectors. The long-ranged forces of the Born charges are left out in this cell, where the filled and empty levels at that k-point, which may be a defect's, lie within 0.5 eV, and the levels there are smeared by 0.05 eV. A mode's diffusivity sums its couplings to the others by the heat flux, and we gave that sum's delta function a Gaussian's standard deviation of 0.41 meV, which is four spacings of the lower half of the modes. The modes have Bose–Einstein statistics, and the structure is frozen at every temperature. Anharmonicity, the long free paths of sound waves, any electrons' heat and a film's interfaces are left out.", "known_error": "It usually reads low, and it failed its check on changes. For about 35 chalcogenide glasses and films at room temperature, it gave a median of about 0.75 of the measured value, and 0.6 to 1.15 for eight in ten. Most bulk selenides read about 0.7, as did Ge₂Sb₂Te₅, the best-measured film, while one laboratory's films and two Te-rich glasses mostly read high. It followed the changes among bulk Ge–Ga–Se glasses, but among like tellurides it did worse than assuming none. Other temperatures are unchecked, and many such glasses soften or crystallise below 600 K.", "at_300_k_w_per_m_k": 0.125, "along_x_y_and_z_at_300_k_w_per_m_k": [0.13, 0.134, 0.111], "by_temperature_w_per_m_k": {"100 K": 0.115, "150 K": 0.121, "200 K": 0.123, "250 K": 0.124, "300 K": 0.125, "400 K": 0.126, "500 K": 0.126, "600 K": 0.127}}, "run_times": ["r²SCAN+rVV10 relaxation, perturbation theory and Allen–Feldman sums in our DFT code (97 atoms): 870 s on 16 vCPUs (AMD EPYC)."]}